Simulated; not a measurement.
{"material": "amorphous SiO₂/largely crystalline HfO₂ with an oxide layer of 75% Th and 25% B", "family": "dipole layers between amorphous silica and largely crystalline hafnia", "design": {"dopant": "B", "codopant": "Th", "share": 75}, "added_cations_1e14_per_cm2": {"B": 1.81, "Th": 5.44}, "method": "Learned potentials made this structure. NEP89 quenched the two films, and PET-MAD relaxed them, and then, with every mass set to 25 u, melted the middle of the stack at 5000 K, held it at 3200 K for 4.5 ps, cooled it to 1400 K in 9 ps and then to 100 K, and relaxed it. r²SCAN at 500 eV (PAW, Γ point, dipole correction) then relaxed it for up to 12 steps, towards 0.12 eV/Å. Atoms tagged 0 stayed where the potentials put them, and those tagged 2 moved as one body. The undoped stacks' and crystalline oxides' values were calculated beforehand in the DFT code, with the same PAW files. A threshold shift is the vacuum step of a blank, which is the same stack with a layer of HfO₂, less this stack's.", "check_against_measurements": "This method missed its check: for six elements, differences between mean shifts were 0.32 V off, where 0.25 was allowed and predicting no change gives 0.44. That supports a large change's direction, and not its size. The other quantities are unchecked. No measured shift was compared for B. No measured shift was compared for Th.", "limits": "There is no silicon channel, gate metal or fixed charge, and the layer was put at the interface by hand. The potentials have no explicit long-range electrostatics. PET-MAD's energies favour large dipoles more than r²SCAN's do, so it probably exaggerates differences between layers. The slab's free faces can set its gap. The melt's height is fixed by an assumed volume for each oxide, which the added thickness mostly repeats.", "note": "This is one small glass. Its step scatters from glass to glass by 0.6 to 1.2 V, depending on the layer, so only the mean of many is a prediction. A state's shares are as the DFT code divides it among the atoms, and another division would give other shares.", "zero_of_the_shifts": "The blank only adds HfO₂ to HfO₂, which should shift nothing, yet its vacuum step lies 0.26 ± 0.05 V from that of the stack with no layer, for an unknown cause. So the zero of these shifts is unsure by about that much, and those from the blank were mostly more negative than the measured ones.", "threshold_shift_of_all_cells_V": {"mean": -0.376, "standard_error": 0.064, "cells": 128, "mean_from_the_stack_with_no_layer": -0.111}, "r2SCAN": {"vacuum_step_hafnia_less_silica_eV": -0.641, "slab_gap_eV": 3.507, "highest_filled_state_shares": {"O": 0.93, "Si": 0.0, "Hf": 0.06, "Th": 0.0, "B": 0.0}, "lowest_empty_state_shares": {"O": 0.46, "Si": 0.0, "Hf": 0.53, "Th": 0.01, "B": 0.0}, "threshold_shift_V": -0.335, "largest_force_left_eV_per_angstrom": 0.395, "dopants": {"B": {"effective_coordination_number": 2.95, "oxygen_bond_angstrom": 1.372, "share_of_its_oxygens_on_Si": 0.0, "share_of_its_oxygens_on_Hf": 0.5}, "Th": {"effective_coordination_number": 5.7, "oxygen_bond_angstrom": 2.334, "share_of_its_oxygens_on_Si": 0.22, "share_of_its_oxygens_on_Hf": 0.67}}, "Si_O_Si_bridges": 44, "oxygens_on_one_Si": 8, "O_O_bonds": 0}, "structure_from_the_learned_potentials": {"cell_angstrom": [10.5, 10.5, 30.0], "elements": "O O O O O O Si O Si Si Si O O O O O Si Si Si O O O O O O Si Si Si O O O Si O O O O Si O O O O Si O O O O Si Si O O Si Si O O Si O O O O O Si Si Si Si O O O Si O O O Si O O Hf O O Hf O Hf O O O Hf O Hf O O O O Hf O Hf Hf Hf Hf O O O O O O Hf O O O Hf O Hf O O O O Hf O O Hf Hf O O O Hf O O Hf O Hf O O O Hf Hf O O O Hf Hf O O O O Hf O O Th B Th Th O Th B Th O O Th O O O O O O O O O O O O", "tags": "10111001101101000101001001100010000101111001000010001111001111100101010121112212222122111221211121121122211112112222121221122112211122122111222111111111111111111111111", "positions_angstrom": [[7.927, 2.546, 10.181], [5.072, 6.774, 6.697], [7.048, 5.942, 10.363], [8.242, 4.274, 12.075], [1.473, 7.86, 12.021], [7.881, 7.636, 6.36], [1.552, 8.604, 6.702], [6.593, 8.296, 11.139], [3.201, 6.145, 9.832], [4.148, 9.952, 6.535], [9.245, 0.315, 13.106], [4.523, 7.19, 9.951], [2.979, 3.093, 6.604], [5.427, 10.183, 12.195], [3.766, 5.393, 8.427], [9.77, 1.144, 8.792], [4.413, 2.364, 6.836], [6.866, 9.875, 11.399], [8.202, 1.289, 9.195], [3.174, 5.668, 11.385], [1.189, 4.68, 8.186], [5.832, 3.13, 6.528], [2.648, 10.104, 12.338], [2.469, 7.542, 7.567], [9.342, 5.638, 5.638], [2.55, 6.654, 12.555], [3.975, 0.46, 12.027], [9.357, 4.074, 6.085], [6.7, 7.83, 8.551], [0.802, 9.751, 7.566], [1.569, 6.48, 9.716], [0.252, 5.694, 9.047], [4.373, 0.968, 5.987], [9.897, 6.681, 8.046], [2.63, 5.498, 6.104], [8.924, 6.728, 12.177], [3.447, 0.871, 8.989], [9.138, 1.752, 12.332], [0.88, 9.866, 10.191], [6.565, 2.33, 12.558], [1.485, 5.758, 13.381], [7.42, 2.819, 6.807], [1.883, 1.278, 8.805], [4.032, 1.808, 12.874], [0.444, 3.66, 5.997], [4.423, 2.023, 8.424], [1.805, 4.212, 6.729], [0.62, 0.262, 8.805], [9.284, 7.933, 16.827], [3.784, 10.035, 8.127], [9.432, 7.019, 6.506], [6.34, 7.835, 6.974], [7.93, 9.955, 12.604], [9.704, 5.198, 10.15], [6.154, 7.256, 9.959], [3.766, 7.338, 13.342], [8.34, 2.939, 5.399], [7.462, 1.465, 7.741], [6.13, 6.084, 15.053], [3.918, 0.73, 10.472], [5.328, 2.44, 13.652], [8.452, 5.581, 11.138], [5.162, 4.843, 15.425], [3.541, 6.37, 7.152], [8.438, 3.956, 7.483], [7.447, 0.066, 10.043], [2.795, 9.296, 5.829], [7.944, 2.717, 11.81], [5.598, 9.187, 6.41], [0.035, 9.986, 12.609], [0.24, 7.899, 5.963], [1.27, 9.46, 11.737], [7.864, 3.029, 22.582], [3.013, 2.872, 18.139], [6.778, 8.858, 17.169], [8.261, 2.944, 18.755], [7.863, 10.03, 22.583], [4.025, 1.276, 23.08], [3.207, 6.725, 18.487], [1.36, 6.525, 24.175], [7.907, 1.278, 24.54], [10.392, 6.527, 22.781], [10.391, 3.026, 22.783], [10.104, 8.345, 18.707], [2.654, 4.775, 24.551], [1.36, 3.025, 24.175], [3.705, 8.343, 20.984], [10.491, 10.112, 19.893], [9.011, 1.532, 20.932], [7.907, 4.777, 24.538], [6.614, 3.024, 24.169], [5.14, 9.644, 18.311], [9.277, 4.776, 23.067], [3.367, 3.024, 20.231], [7.183, 2.96, 20.398], [8.283, 10.183, 20.473], [0.214, 1.275, 24.596], [1.181, 7.79, 20.118], [9.062, 8.307, 21.002], [5.468, 1.274, 24.601], [6.736, 7.048, 17.981], [0.72, 9.962, 17.408], [1.36, 10.024, 24.176], [0.213, 4.776, 24.597], [2.614, 6.529, 22.594], [8.992, 6.711, 19.124], [2.731, 6.376, 20.362], [7.303, 8.774, 15.265], [4.994, 9.948, 20.265], [10.39, 10.025, 22.784], [0.71, 3.904, 15.611], [3.97, 1.163, 21.008], [5.138, 10.025, 22.788], [6.614, 6.524, 24.169], [2.655, 1.278, 24.552], [5.467, 8.274, 24.6], [1.659, 9.6, 20.789], [9.277, 1.276, 23.068], [1.709, 4.647, 19.784], [2.612, 3.03, 22.592], [7.865, 6.529, 22.582], [7.539, 6.86, 20.447], [8.382, 9.56, 18.518], [2.655, 8.278, 24.549], [4.027, 8.275, 23.078], [6.519, 8.613, 20.531], [10.222, 6.516, 13.691], [5.467, 4.775, 24.6], [7.906, 8.277, 24.537], [9.282, 4.463, 20.958], [10.365, 3.415, 19.684], [1.749, 1.08, 18.221], [0.213, 8.274, 24.597], [5.138, 3.025, 22.788], [6.922, 5.002, 19.915], [6.614, 10.024, 24.17], [9.278, 8.275, 23.067], [4.837, 8.575, 15.952], [1.014, 7.332, 17.045], [6.582, 0.791, 20.319], [5.139, 6.524, 22.786], [4.025, 4.775, 23.079], [2.612, 10.031, 22.593], [3.97, 4.85, 20.98], [1.887, 4.908, 17.236], [10.464, 7.777, 16.193], [5.147, 1.826, 17.189], [3.094, 8.749, 17.229], [5.533, 1.611, 14.997], [7.945, 5.149, 17.603], [9.876, 4.104, 15.538], [5.812, 7.981, 14.011], [9.412, 5.37, 15.082], [3.202, 0.554, 16.858], [9.106, 1.068, 16.762], [3.679, 5.207, 15.963], [5.029, 3.977, 14.036], [5.313, 2.836, 19.441], [0.175, 7.997, 14.868], [6.974, 0.567, 17.038], [0.163, 2.186, 17.889], [1.516, 1.995, 20.105], [2.804, 10.058, 19.278], [9.318, 0.54, 14.669], [5.933, 4.0, 16.622], [8.882, 3.29, 16.004], [10.206, 4.724, 18.114]]}, "structure_after_r2SCAN": {"cell_angstrom": [10.5, 10.5, 30.0], "elements": "O O O O O O Si O Si Si Si O O O O O Si Si Si O O O O O O Si Si Si O O O Si O O O O Si O O O O Si O O O O Si Si O O Si Si O O Si O O O O O Si Si Si Si O O O Si O O O Si O O Hf O O Hf O Hf O O O Hf O Hf O O O O Hf O Hf Hf Hf Hf O O O O O O Hf O O O Hf O Hf O O O O Hf O O Hf Hf O O O Hf O O Hf O Hf O O O Hf Hf O O O Hf Hf O O O O Hf O O Th B Th Th O Th B Th O O Th O O O O O O O O O O O O", "tags": "10111001101101000101001001100010000101111001000010001111001111100101010121112212222122111221211121121122211112112222121221122112211122122111222111111111111111111111111", "positions_angstrom": [[7.923, 2.56, 10.158], [5.072, 6.774, 6.697], [7.034, 5.943, 10.368], [8.313, 4.239, 12.053], [1.828, 8.0, 11.866], [7.881, 7.636, 6.36], [1.552, 8.604, 6.702], [6.55, 8.327, 11.117], [3.211, 6.156, 9.847], [4.148, 9.952, 6.535], [9.298, 0.234, 13.041], [4.515, 7.218, 9.895], [2.979, 3.093, 6.604], [5.43, 10.244, 12.246], [3.766, 5.393, 8.427], [9.77, 1.144, 8.792], [4.413, 2.364, 6.836], [6.845, 9.883, 11.419], [8.202, 1.289, 9.195], [3.242, 5.696, 11.4], [1.189, 4.68, 8.186], [5.832, 3.13, 6.528], [2.613, 10.369, 12.391], [2.469, 7.542, 7.567], [9.342, 5.638, 5.638], [2.701, 6.758, 12.559], [4.008, 0.583, 12.022], [9.357, 4.074, 6.085], [6.7, 7.83, 8.551], [0.802, 9.751, 7.566], [1.569, 6.453, 9.731], [0.252, 5.694, 9.047], [4.373, 0.968, 5.987], [9.897, 6.681, 8.046], [2.63, 5.498, 6.104], [8.957, 6.708, 12.119], [3.447, 0.871, 8.989], [9.233, 1.647, 12.197], [0.921, 9.896, 10.177], [6.722, 2.261, 12.63], [1.561, 5.979, 13.4], [7.42, 2.819, 6.807], [1.883, 1.278, 8.805], [4.158, 2.015, 12.71], [0.444, 3.66, 5.997], [4.423, 2.023, 8.424], [1.805, 4.212, 6.729], [0.62, 0.262, 8.805], [9.476, 7.518, 17.002], [3.784, 10.035, 8.127], [9.432, 7.019, 6.506], [6.34, 7.835, 6.974], [7.929, 9.899, 12.615], [9.683, 5.165, 10.105], [6.144, 7.264, 9.965], [3.939, 7.385, 13.367], [8.34, 2.939, 5.399], [7.462, 1.465, 7.741], [6.092, 6.217, 15.256], [3.973, 0.648, 10.442], [5.43, 2.516, 13.63], [8.449, 5.558, 11.111], [5.284, 4.814, 15.46], [3.541, 6.37, 7.152], [8.438, 3.956, 7.483], [7.448, 0.08, 10.064], [2.795, 9.296, 5.829], [8.036, 2.672, 11.794], [5.598, 9.187, 6.41], [0.058, 9.856, 12.562], [0.24, 7.899, 5.963], [1.371, 9.536, 11.715], [7.593, 3.26, 22.581], [2.604, 2.916, 18.144], [6.345, 9.065, 17.49], [7.93, 3.447, 18.834], [7.593, 10.261, 22.581], [3.755, 1.506, 23.078], [2.943, 6.874, 18.458], [1.089, 6.755, 24.173], [7.637, 1.508, 24.538], [10.121, 6.757, 22.779], [10.12, 3.257, 22.781], [9.775, 8.434, 18.87], [2.384, 5.006, 24.549], [1.09, 3.255, 24.174], [3.422, 8.544, 20.992], [10.246, 10.292, 19.914], [8.731, 1.774, 20.88], [7.636, 5.008, 24.536], [6.344, 3.255, 24.168], [4.688, 9.887, 18.384], [9.007, 5.006, 23.066], [2.995, 3.247, 20.238], [6.791, 3.248, 20.431], [7.963, 10.433, 20.456], [-0.057, 1.506, 24.594], [0.883, 7.903, 20.142], [8.756, 8.538, 20.956], [5.197, 1.505, 24.599], [6.511, 7.212, 18.221], [0.564, 9.671, 17.564], [1.09, 10.255, 24.174], [-0.057, 5.007, 24.595], [2.343, 6.759, 22.592], [8.731, 6.707, 19.248], [2.47, 6.533, 20.343], [7.232, 9.094, 15.699], [4.648, 10.216, 20.334], [10.119, 10.255, 22.782], [0.676, 3.8, 15.612], [3.668, 1.437, 21.029], [4.868, 10.256, 22.786], [6.344, 6.755, 24.167], [2.384, 1.509, 24.55], [5.196, 8.505, 24.599], [1.346, 9.712, 20.856], [9.007, 1.506, 23.066], [1.498, 4.848, 19.716], [2.342, 3.26, 22.59], [7.594, 6.76, 22.581], [7.17, 7.046, 20.416], [8.146, 9.677, 18.488], [2.384, 8.508, 24.548], [3.756, 8.505, 23.076], [6.227, 8.907, 20.462], [10.19, 6.432, 13.668], [5.197, 5.006, 24.599], [7.636, 8.507, 24.535], [9.121, 4.671, 20.983], [9.961, 3.514, 19.677], [1.307, 1.146, 18.3], [-0.058, 8.504, 24.596], [4.868, 3.256, 22.786], [6.444, 5.21, 20.437], [6.344, 10.254, 24.168], [9.007, 8.506, 23.065], [4.701, 8.679, 16.069], [1.237, 7.206, 16.351], [6.262, 1.036, 20.351], [4.868, 6.755, 22.784], [3.755, 5.005, 23.077], [2.342, 10.262, 22.592], [3.67, 5.038, 21.001], [1.772, 4.982, 17.196], [10.458, 7.633, 16.07], [4.721, 2.074, 17.185], [2.749, 8.905, 17.244], [5.405, 1.669, 14.978], [7.964, 5.418, 17.438], [9.847, 3.984, 15.483], [5.821, 8.2, 14.289], [9.4, 5.288, 15.056], [2.76, 0.666, 16.866], [8.595, 1.046, 16.56], [3.764, 4.745, 16.037], [5.323, 4.087, 13.981], [4.934, 3.079, 19.362], [-0.329, 7.994, 14.773], [6.539, 0.813, 17.301], [-0.454, 1.934, 17.98], [1.128, 2.234, 20.094], [2.473, 10.298, 19.401], [9.343, 0.488, 14.59], [6.134, 4.005, 16.604], [8.812, 3.167, 15.8], [10.072, 4.718, 17.977]]}, "run_times": ["melt and quench of 2 cells with the learned potential PET-MAD, 64 runs (167 atoms): 2,367 to 5,486 s each on 4 vCPUs (AMD EPYC, Intel Xeon).", "r²SCAN relaxation, 128 runs (167 atoms): 151 to 1,305 s each on 16 vCPUs (AMD EPYC, Intel Xeon).", "HSE06 single point, 4 runs (167 atoms): 779 to 1,494 s each on 16 vCPUs (AMD EPYC, Intel Xeon)."]}